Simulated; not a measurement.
{"formula": "NaCrSnS4", "space_group": "Pm", "property": "refractive index and optical absorption", "method": {"name": "r²SCAN by independent particles, moved to HSE06's gap, without excitons, local fields, phonons or spin–orbit coupling", "program": "dft", "known_error": "We have no test on magnets, and in our tests on 54 other crystals with direct gaps over 1.2 eV, it missed the refractive index measured below the gap by 3% on average."}, "notes": ["In a magnet one shift for all transitions is crude, and those within an ion's own shell, which colour many such crystals, are missing.", "HSE06 can open a false gap in a magnetic chalcogenide, pnictide or intermetallic compound of V, Cr, Fe, Co or Ni that is really a metal, or make a real gap far too wide: in one of our tests three times the measured one.", "The onsets share the error of HSE06's gap. In our tests on 44 magnetic insulators of 3d metals, HSE06 missed the measured gap, mostly an edge of absorption, by 0.7 eV on average, and was usually too wide.", "The remaining notes are on the crystal's structure and ground state.", "r²SCAN can choose the wrong magnetic order, or give one to a crystal that really has none."], "caution": "The crystal's structure or ground state is in some doubt; see the notes after the results.", "values": {"refractive_index_at_long_wavelengths": 2.49, "electronic_permittivity": 6.19, "refractive_index_at_589_nm": 2.71, "refractive_index_at_589_nm_by_polarisation": {"perpendicular to the ab plane": 2.42, "along b": 2.82, "along a": 2.86}, "birefringence_at_long_wavelengths": 0.306, "birefringence_at_589_nm": 0.436, "abbe_number": null, "onset_of_direct_absorption_at_1_per_μm_eV": 2.73, "onset_above_band_gap_eV": 0.81, "onset_of_direct_absorption_at_10_per_μm_eV": 3.04, "direct_absorption_at_589_nm_per_μm": 0, "efficiency_of_an_ideal_solar_cell_0.5_μm_thick_by_direct_absorption_percent": 6.8}, "structure": {"cell": {"a": 6.212, "b": 3.627, "c": 7.22, "beta": 107.78}, "sites": [["Na", "1a", 0, 0, 0], ["Cr", "1a", 0.1444, 0, 0.5112], ["Sn", "1b", 0.6436, 0.5, 0.4997], ["S", "1a", 0.5402, 0, 0.7077], ["S", "1a", 0.7563, 0, 0.2985], ["S", "1b", 0.0587, 0.5, 0.7053], ["S", "1b", 0.224, 0.5, 0.3127]], "relaxed_in": "r²SCAN", "starting_structure": "a calculated one, made by putting other elements into a structure from the Materials Project or the Crystallography Open Database and relaxing it with the learned potential PET-OMat"}, "ground_state": {"method": "r²SCAN", "program": "dft", "energy_above_hull_meV_per_atom": 7, "magnetic_order": "antiferromagnetic"}, "notes_on_the_results": {"notes": ["Every transition is moved up by 0.64 eV, which makes the least direct gap 2.28 eV, as in HSE06. The band gap in HSE06 is 1.92 eV, and without phonons nothing is absorbed between the two.", "The transition across r²SCAN's least direct gap is forbidden or nearly so: its Kane energy 2|p|²/m is under 0.01 eV. The first transition at that point whose mean Kane energy is 1 eV or more lies 1.77 eV higher.", "Direct absorption that is under 1 per μm, but can still matter in a thick piece, begins at the least direct gap of 2.28 eV.", "Some polarisation reaches 1 per μm at 2.71 eV, and at 2.86 eV all of them do, a spread of 0.15 eV. The first polarisation lies at 4° from a and the last nearly perpendicular to the ab plane, 79° apart.", "Up to 9 eV, the mean ε₂, smoothed by 0.1 eV, has peaks of 6.7 at 3.7 eV, 6.7 at 5.0 eV and 8.4 at 6.5 eV.", "The mean index rises by 0.2437 from 656 to 486 nm, for an Abbe number of 7.0, which doesn't count, since the crystal absorbs at or near those wavelengths.", "Sunlight (AM1.5G) offers 16.4 mA/cm² above the band gap of 1.92 eV, of which a film 500 nm thick on a mirror, with no reflection at its front, absorbs 4.6 by direct transitions. With only the radiative loss of a perfect absorber with that gap, a film's efficiency would be 6.8%. With so indirect a gap a real film also absorbs with a phonon's help, as silicon does, and could be far more efficient.", "The remaining notes are on the crystal's structure and ground state.", "The crystal lies 7 meV per atom above another structure of this formula, one from our own calculations in space group P2/m.", "Without a U, the gap in r²SCAN of a compound with moments on an open d shell can be several times too narrow."]}, "run_times": {"this_property": ["HSE06 single point with band energies (14 atoms, 30 k-points, bands at 7 k-points, spin-polarised): 72 s on 16 vCPUs (Intel Xeon).", "r²SCAN single point with independent-particle optics (14 atoms, 120 k-points, 60-point k-mesh for the optics, 130 bands, k·p interpolation between the k-points, spin-polarised): 2.0 min on 16 vCPUs (Intel Xeon).", "r²SCAN single point with independent-particle optics (14 atoms, 120 k-points, 1 k-point for the optics, 34 empty bands, spin-polarised): 94 s on 16 vCPUs (Intel Xeon).", "Together these used 76 vCPU-minutes."]}}